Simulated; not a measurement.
{"formula": "Al2O3", "space_group": "C2/m", "property": "a calculation that gave no result", "of": {"calculation": "a search for hops in a learned potential", "settings": {"ion": "O", "by": "interstitial"}}, "method": {"name": "a search for hops in a learned potential, for the crystal as relaxed in r²SCAN", "program": "UPET 0.3.1, and the DFT code"}, "notes": ["The remaining notes are on the crystal's structure and ground state.", "A real form can lie above another if it is made at high pressure or temperature. DFT can also misrank two forms, as r²SCAN puts rutile above anatase, and hcp Co above bcc.", "The gap in r²SCAN is typically 20 to 30% too narrow, by our tests."], "structure": {"cell": {"a": 11.809, "b": 2.91, "c": 5.62, "beta": 104.05}, "sites": [["Al", "4i", 0.0904, 0, 0.2957], ["Al", "4i", 0.342, 0, 0.1828], ["O", "4i", 0.1606, 0, 0.6089], ["O", "4i", 0.1735, 0, 0.067], ["O", "4i", 0.4952, 0, 0.7573]], "relaxed_in": "r²SCAN", "starting_structure": "a measured one from the Crystallography Open Database"}, "ground_state": {"method": "r²SCAN", "program": "dft", "energy_above_hull_meV_per_atom": 21, "magnetic_order": "none"}, "notes_on_the_results": {"notes": ["No barrier is given for interstitial O, since the search in the learned potential failed to reach the saddle of a hop that may decide the barrier, and a second search, in PET-OMat, gave no sound path either. So DFT had no sound path to calculate. The search ran in the learned potential PET-MAD, in a supercell of 60 atoms that repeats every 8.3 Å, with the crystal's lattice held. The interstitial and its saddles were then relaxed again in a cell of 300 atoms (14.2 Å), whose energies are given. The potential has no notion of charge. The interstitial can rest in several forms. Form A is at (0.23, 0.15, 0.52), with 1 Al at 1.86 Å and 1 O at 1.51 Å. Form B, which is 0.03 eV higher, is a pair of O atoms 1.47 Å apart that share one O1 site. Form C, which is 0.50 eV higher, is at (0.62, 0.31, 0.06), with 2 Al at 1.77 to 1.84 Å and 1 O at 1.42 Å. Form D, which is 0.50 eV higher, is at (0.20, 0.00, 0.22), with 2 Al at 1.75 to 1.83 Å and 1 O at 1.42 Å. Energies are counted from the interstitial's lowest form. The interstitial's lowest hops are one from form A to form B, in which the interstitial only turns in place, 2 atoms moving by 0.83 and 0.76 Å, with its saddle at 0.14 eV; one from form C to form D, in which 2 atoms move together, by 0.86 and 0.81 Å, at 0.69 eV; one from form C to form C, in which 2 atoms move together, by 0.81 and 0.81 Å, at 0.87 eV; one from form B to form B, in which 3 atoms move together, by 1.44, 0.84 and 0.83 Å, at 1.19 eV; one from form B to form C, in which 3 atoms move together, by 2.48, 0.84 and 0.81 Å, at 1.19 eV. Of 40 candidate hops, 10 were followed to a saddle. As the potential relaxes them, without DFT, the hops that it followed to a saddle cross the crystal along b at 1.19 eV, which is at best an upper limit. That figure doesn't count as a value. Halfway along, and roughly relaxed by the potential in the smaller cell, 2 hops whose saddles weren't reached lie at 0.59 eV and 0.71 eV. The search broke down there, so that is no result. One of their bands had its highest image at 24.35 eV when given up, which is no result either. The search was then repeated with PET-OMat as the potential. As the potential relaxes them, without DFT, the hops that it followed to a saddle cross the crystal along b at 0.11 eV. That figure doesn't count as a value. As the potential relaxes it, a form of the interstitial has equivalent places 0.5 Å apart, which the search counts as one. No saddle was sought for the step between them, so if the path needs that step, the barrier may be higher. Every barrier, place, length and energy here, but the perfect crystal's, comes from structures that the learned potential relaxed and DFT didn't. Fixed settings of the search for hops, unless a run says otherwise: BFGS relaxes the defect's forms to 0.015 eV/Å or for 150 steps, whichever comes first. Each hop is first relaxed halfway along, in up to 5 of the roomiest ways past the atoms in between. Only hops that may bear on a barrier, and a few more, get a band, by one of those ways. Another way gets one only if its middle lies below that band's top, so a lower way can be missed. A band starts with 5 to 9 images between its ends, and has springs of 1 eV/Å² and the improved tangent. FIRE moves it to 0.3 eV/Å or for 25 steps, and then, with its top image climbing and looser limits for the others, to 0.04 eV/Å or for 80 steps. A band that passes a resting place is split there. A top image that hasn't settled is then moved on its own, by BFGS. A hop is given up if its ends relax to other places, if over 0.12 eV/Å is left on its top image, or if an atom jumps over 2.2 Å between images. In a larger cell BFGS relaxes each form and saddle to 0.01 eV/Å or for 110 steps, with a saddle kept from moving along its band. Any band still running 120 minutes into the search is stopped, and so is any relaxation at 180 minutes. Within one search, any second potential only recalculates the energies, with no atom moved, and its figures aren't given here.", "The remaining notes are on the crystal's structure and ground state.", "The crystal lies 21 meV per atom above another structure of this formula, a measured one (COD 2300448) in space group R-3c."]}, "run_times": {"this_calculation": ["The learned potential PET-MAD, relaxations and nudged elastic bands for an interstitial's hops, then single points of the smaller cell in PET-OMat (61 atoms, at least 10 paths, minima and saddles relaxed again with 301 atoms): 98 min on 16 vCPUs (AMD EPYC).", "The learned potential PET-OMat, relaxations and nudged elastic bands for an interstitial's hops, then single points of the smaller cell in PET-MAD (61 atoms, at least 21 paths, minima and saddles relaxed again with 301 atoms): 84 min on 16 vCPUs (AMD EPYC).", "Together these used 49 vCPU-hours."]}}